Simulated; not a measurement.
{"reaction": "SiMe2Cl2 + NH3 → SiMeCl2(NH2) + CH4", "what": "Exchange of Me in dichlorodimethylsilane with NH3, in the gas", "ligands": {"Me": "methyl", "NH2": "amido"}, "about": "Each species is calculated as one uncharged molecule in vacuum, in its lowest form found, whatever its form in a real solid, liquid or vapour. Molecules are chosen to fill series, and some have never been made.", "series": ["Exchange of Me in SiMe2Z2 with NH3, in the gas", "Exchange of Me in SiMe2Cl2 with a co-reactant, in the gas"], "method": {"program": "The DFT code, in Gaussian basis sets, with all electrons and scalar relativity (X2C).", "structures": "Shapes, conformers and spins were searched with the learned potential OrbMol-v2. The lowest few of each spin were then relaxed in PBE0-D3(BJ), which also gave the harmonic vibrations. That used x2c-TZVPPall on C and H, and the energies' basis on other atoms.", "energies": "Single points on those structures, each with a search for lower electronic states, in x2c-TZVPPall (quadruple zeta from K on) with added diffuse functions, and with no counterpoise correction. Open shells are unrestricted, and so is a singlet where that lowers it. Each species has the spin that is lowest in ωB97M-V, which is the main method. ωB97M(2) is a double hybrid.", "CCSD(T)": "On restricted Hartree–Fock orbitals, in x2c-TZVPPall, plus MP2's change on going to x2c-QZVPPall with added diffuse functions. Hf to Hg instead have cc-pwCVTZ-PP and cc-pwCVQZ-PP, with core potentials. The valence is correlated, with any shells just under it, and the rest is frozen. It isn't extrapolated to a complete basis.", "thermal_terms": "An ideal gas at 1 bar, of rigid rotors with PBE0-D3(BJ)'s unscaled harmonic vibrations. The entropy of modes under about 100 cm⁻¹ is damped by Grimme's formula. Only one conformer counts, so entropies and free energies of floppy molecules are rough. All the methods share these terms, and the spin–orbit shift.", "charges_and_bond_orders": "Intrinsic charges and spin populations come from the DFT code's own form of intrinsic atomic orbitals, and bond orders are Wiberg–Mayer indices in similar orbitals.", "spin_orbit_coupling": "Only degenerate radicals' first-order lowering is counted, from their PBE0 orbitals, or for a free atom from the DFT code's built-in PBE atom."}, "check_against_measurements": "On 30 measured exchange enthalpies (nearly all the mean, per ligand, of replacing all of a centre's halides, methyls or hydrides with HF or water), ωB97M-V is off by a mean of 5 kJ/mol (11%), and passes the marks that were set beforehand. Its changes between like molecules are 19% off, and 58 of the 58 clear ones have the right sign. The other methods' mean errors are PBE0-D3(BJ) 15% on 32, r²SCAN-D4 10% on 32, ωB97M(2) 9.7%, CCSD(T) 7.6%. Cases that the two ωB97M functionals were probably fitted to don't count for those.", "check_of_the_search": "Of 139 random reactions that were searched again, with 2.5 times the effort and other random starts, 0 of 263 species and 2 of 32 saddles came out over 4 kJ/mol lower. The largest fall in a barrier was 41 kJ/mol (13%). The reaction enthalpies moved by a mean of 0.1 kJ/mol (0.04%). That leaves out 1 whose repeat hadn't ended.", "products_less_reactants": {"enthalpy_at_298_K_kJ_per_mol": {"ωB97M-V": -58.2, "PBE0-D3(BJ)": -54.4, "r²SCAN-D4": -59.7, "ωB97M(2)": -58.6, "CCSD(T)": -59.3}, "agreement": "The 5 values agree on its sign. They span 5 kJ/mol, or 9% of ωB97M-V's.", "its_parts_kJ_per_mol": {"ωB97M-V electronic energy": -57.2, "spin–orbit shift": 0.0, "PBE0-D3(BJ) zero-point energy": -0.9, "heating to 298 K": -0.1}, "PBE0-D3(BJ)_entropy_at_298_K_J_per_mol_K": 3, "ωB97M-V_Gibbs_energy_at_1_bar_kJ_per_mol": {"298 K": -59, "500 K": -60, "700 K": -60}, "D3(BJ)_dispersion's_part_of_PBE0's_value_kJ_per_mol": 1.3}, "barrier": {"path": "One step, in the reactant's spin, in which one molecule of the co-reactant binds to the centre, and passes a hydrogen to the leaving ligand's donor atom. No other mechanism was searched, and one may be faster. Any complex of the two reactants isn't calculated here. Where a Lewis acid meets a base such as NH3 or H2O, the barrier from their complex can be higher by 100 kJ/mol or more.", "search": "It's the lowest found in 16 tries with the learned potential OrbMol-v2, refined in PBE0-D3(BJ). Only the potential's own saddle, which lies close by, was followed downhill to both sides.", "check_against_measurements": "This kind of step is unchecked, as the check had no such case. A check on 9 measured activation energies (of β-hydride elimination from alkyls of B, Al and Ga, and of the decay of SiH4, Si2H6 and GeH4) missed its marks, as only 5 gave a saddle in PBE0. With ωB97M-V added for such saddles, 9 of the same cases give one, and ωB97M-V is off by a mean of 10 kJ/mol (6.3%), and most on Si2H6, whose saddle lies under its products. Its changes between like molecules are 83% off, and too few are clear for a verdict.", "from_the_separate_reactants_to_the_saddle_without_tunnelling": {"enthalpy_at_298_K_kJ_per_mol": {"ωB97M-V": 199.8, "PBE0-D3(BJ)": 186.8, "r²SCAN-D4": 185.8, "ωB97M(2)": 206.8, "CCSD(T)": 207.3}, "agreement": "The 5 values agree on its sign. They span 22 kJ/mol, or 11% of ωB97M-V's.", "its_parts_kJ_per_mol": {"ωB97M-V electronic energy": 208.1, "spin–orbit shift": 0.0, "PBE0-D3(BJ) zero-point energy": -4.1, "heating to 298 K": -4.1}, "PBE0-D3(BJ)_entropy_at_298_K_J_per_mol_K": -141, "ωB97M-V_Gibbs_energy_at_1_bar_kJ_per_mol": {"298 K": 242, "500 K": 272, "700 K": 302}, "D3(BJ)_dispersion's_part_of_PBE0's_value_kJ_per_mol": -11.7}, "saddle_in_PBE0-D3(BJ)": {"imaginary_wavenumber_cm⁻¹": 1403, "breaking": [{"bond": "N–H", "length_Å": 1.228, "order": 0.48}, {"bond": "Si–C", "length_Å": 2.284, "order": 0.34}], "forming": [{"bond": "C–H", "length_Å": 1.457, "order": 0.32}, {"bond": "Si–N", "length_Å": 1.842, "order": 0.62}], "moving_hydrogen's_intrinsic_charge_e": 0.31, "centre's_intrinsic_charge_e": 1.25, "atoms_Å": "Si 0.000 0.000 0.000; C 0.354 -0.308 -2.235; H -0.708 -0.521 -2.356; H 0.574 0.594 -2.818; H 0.870 -1.158 -2.699; C -0.957 1.538 -0.421; H -0.284 2.394 -0.318; H -1.753 1.667 0.312; H -1.364 1.532 -1.429; Cl 0.013 0.338 2.140; Cl -0.824 -1.891 0.066; N 1.838 -0.065 -0.100; H 1.417 -0.217 -1.243; H 2.240 -0.859 0.385; H 2.318 0.779 0.188"}}, "rates": {"method": "Transition-state theory for this one path, with no tunnelling or recrossing, for a free precursor molecule in 100 Pa of the co-reactant. It's capped where the step or its reverse would outrun the collisions of hard spheres 5 Å across. Where the two bind by over about 90 kJ/mol, most of the precursor can be held as their complex, and reacts more slowly than this. It's the forward rate alone, in the high-pressure limit, so a small molecule at a reactor's pressure can be far slower, and a surface far faster. The rates aren't checked against measurements, and an error of 10 kJ/mol changes one 8-fold at 300 °C. The methods share their entropies, whose error can be tenfold too, and isn't in the spread.", "200 °C": {"log10_of_the_rate_per_s": {"ωB97M-V": -19.6, "PBE0-D3(BJ)": -18.2, "r²SCAN-D4": -18.1, "ωB97M(2)": -20.4, "CCSD(T)": -20.4}, "spread_across_methods_in_powers_of_ten": 2.4, "in_ωB97M-V": {"set_by": "the saddle", "ΔH_kJ_per_mol": 201, "log10_of_the_prefactor_of_exp(−ΔH/RT)_per_s": 2.5}}, "300 °C": {"log10_of_the_rate_per_s": {"ωB97M-V": -15.7, "PBE0-D3(BJ)": -14.5, "r²SCAN-D4": -14.4, "ωB97M(2)": -16.4, "CCSD(T)": -16.4}, "spread_across_methods_in_powers_of_ten": 2.0, "in_ωB97M-V": {"set_by": "the saddle", "ΔH_kJ_per_mol": 201, "log10_of_the_prefactor_of_exp(−ΔH/RT)_per_s": 2.6}}, "400 °C": {"log10_of_the_rate_per_s": {"ωB97M-V": -13.0, "PBE0-D3(BJ)": -12.0, "r²SCAN-D4": -11.9, "ωB97M(2)": -13.5, "CCSD(T)": -13.6}, "spread_across_methods_in_powers_of_ten": 1.7, "in_ωB97M-V": {"set_by": "the saddle", "ΔH_kJ_per_mol": 202, "log10_of_the_prefactor_of_exp(−ΔH/RT)_per_s": 2.7}}}, "species": [{"species": "SiMe2Cl2", "name": "dichlorodimethylsilane", "formula": "C2H6Cl2Si", "spin": "singlet", "starts_relaxed": {"by the learned potential": 16, "by DFT, until clearly higher": 1}, "in_PBE0-D3(BJ)": {"bonds_to_the_centre": [{"ligand": "Me", "count": 2, "distances_Å": {"Si–C": 1.849}, "bond_order": 0.89, "relaxed_force_constant_N_per_m": 306, "ligand's_intrinsic_charge_e": -0.26}, {"ligand": "Cl", "count": 2, "distances_Å": {"Si–Cl": 2.059}, "bond_order": 0.88, "relaxed_force_constant_N_per_m": 268, "ligand's_intrinsic_charge_e": -0.34}], "angles_degrees": {"C–Si–C": [115], "C–Si–Cl": [109], "Cl–Si–Cl": [108]}, "centre's_charge_e": {"intrinsic": 1.2, "Bader": 2.88}, "dipole_moment_D": 2.41, "highest_filled_level_eV": -8.64, "orbital_gap_eV": 8.3, "zero_point_energy_kJ_per_mol": 203.6, "entropy_at_298_K_J_per_mol_K": 359, "strongest_harmonic_infrared_bands_[cm⁻¹,km/mol]": [[547, 119], [810, 75], [836, 128], [862, 86], [1280, 63]], "atoms_Å": "Si 0.000 0.000 0.000; C 0.774 -0.042 -1.679; H 0.045 -0.366 -2.423; H 1.137 0.951 -1.952; H 1.616 -0.735 -1.693; C -1.443 1.147 0.153; H -1.139 2.171 -0.071; H -1.846 1.118 1.166; H -2.232 0.855 -0.543; Cl 1.432 0.557 1.372; Cl -0.620 -1.903 0.484"}}, {"species": "NH3", "name": "ammonia", "formula": "H3N", "smiles": "N", "spin": "singlet"}, {"species": "SiMeCl2(NH2)", "name": "aminodichloro(methyl)silane", "formula": "CH5Cl2NSi", "spin": "singlet", "starts_relaxed": {"by the learned potential": 24, "by DFT, until clearly higher": 2}, "in_PBE0-D3(BJ)": {"bonds_to_the_centre": [{"ligand": "Me", "count": 1, "distances_Å": {"Si–C": 1.844}, "bond_order": 0.87, "relaxed_force_constant_N_per_m": 312, "ligand's_intrinsic_charge_e": -0.27}, {"ligand": "Cl", "count": 1, "distances_Å": {"Si–Cl": 2.067}, "bond_order": 0.83, "relaxed_force_constant_N_per_m": 255, "ligand's_intrinsic_charge_e": -0.36}, {"ligand": "Cl", "count": 1, "distances_Å": {"Si–Cl": 2.051}, "bond_order": 0.88, "relaxed_force_constant_N_per_m": 277, "ligand's_intrinsic_charge_e": -0.33}, {"ligand": "NH2", "count": 1, "distances_Å": {"Si–N": 1.698}, "bond_order": 0.91, "relaxed_force_constant_N_per_m": 422, "ligand's_intrinsic_charge_e": -0.34}], "angles_degrees": {"C–Si–Cl": [108, 112], "C–Si–N": [112], "Cl–Si–Cl": [106], "Cl–Si–N": [106, 114]}, "centre's_charge_e": {"intrinsic": 1.29, "Bader": 2.98}, "dipole_moment_D": 2.42, "highest_filled_level_eV": -8.07, "orbital_gap_eV": 7.64, "zero_point_energy_kJ_per_mol": 175.8, "entropy_at_298_K_J_per_mol_K": 369, "strongest_harmonic_infrared_bands_[cm⁻¹,km/mol]": [[426, 124], [553, 180], [810, 69], [881, 96], [911, 134]], "atoms_Å": "Si 0.000 0.000 0.000; C -1.197 -1.394 -0.154; H -0.762 -2.311 0.248; H -1.453 -1.555 -1.202; H -2.107 -1.176 0.406; Cl 0.287 0.357 2.016; Cl -0.755 1.736 -0.788; N 1.439 -0.314 -0.846; H 1.951 -1.161 -0.659; H 2.062 0.446 -1.065"}}, {"species": "CH4", "name": "methane", "formula": "CH4", "smiles": "C", "spin": "singlet"}], "run_times": ["search over shapes, conformers and spins, with the learned potential OrbMol-v2, 4 runs (4 to 11 atoms): 11 to 44 s each on 4 vCPUs (AMD EPYC).", "PBE0-D3(BJ) relaxations and vibrations, in the DFT code, 4 runs (4 to 11 atoms): 7 to 116 s each on 4 vCPUs (AMD EPYC).", "single points in four functionals, with PBE0's charges and bond orders, in the DFT code, 4 runs (4 to 11 atoms): 14 to 71 s each on 4 vCPUs (AMD EPYC).", "CCSD(T) in a triple-zeta basis, and MP2 in a quadruple-zeta one, in the DFT code, 3 runs (10 to 15 atoms): 28 to 85 s each on 16 vCPUs (AMD EPYC).", "CCSD(T) in a triple-zeta basis, and MP2 in a quadruple-zeta one, in the DFT code, 2 runs (4 to 5 atoms): 3 to 5 s each on 4 vCPUs (AMD EPYC).", "search for the saddle point, with the learned potential OrbMol-v2 (15 atoms): 206 s on 4 vCPUs (AMD EPYC).", "PBE0-D3(BJ) saddle search and vibrations, in the DFT code (15 atoms): 61 s on 8 vCPUs (AMD EPYC).", "single points in four functionals, with PBE0's charges and bond orders, in the DFT code (15 atoms): 54 s on 8 vCPUs (AMD EPYC)."]}